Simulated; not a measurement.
{"material": "amorphous C₉₄H₆ at 3.468 g/cm³", "nominal_atomic_percent": {"C": 94.0, "H": 6.0}, "how_its_cells_were_made": "Learned potentials (NEPs) cooled 6 melts of about 102 atoms (starting temperature 4000 K) at 35 to 140 K/ps, at the stated density. Of several coolings of each, the amorphous one of lowest energy was annealed by the learned potential PET-MAD. The amorphous ones were 6 from NEP89. VASP, in r²SCAN+rVV10 without spin, then relaxed each glass's atoms at 0 K. Springs hindered gas molecules from forming while it was hot. The density is an input. So fast a quench leaves far more dangling bonds than a real film has, and the composition may really crystallise or unmix.", "cell": "Number 5 of 6. One cell's values scatter about the glass's.", "atoms_in_the_cell": {"C": 96, "H": 6}, "structure": {"method": "A learned potential's quench, last relaxed in r²SCAN+rVV10 by our DFT code.", "cubic_cell_side_angstrom": 8.218, "positions_angstrom": {"C": [[4.15, 5.45, 5.85], [3.28, 7.99, 6.97], [1.54, 3.87, 3.98], [1.15, 5.02, 0.78], [7.56, 7.72, 5.33], [5.87, 2.88, 6.58], [4.26, 7.87, 0.95], [2.84, 7.46, 5.66], [5.88, 4.86, 0.99], [0.46, 5.08, 2.07], [8.09, 7.49, 3.94], [7.9, 3.1, 5.69], [6.38, 7.22, 0.26], [2.9, 0.73, 3.51], [5.03, 4.81, 7.99], [3.76, 2.65, 2.11], [7.8, 6.28, 1.98], [0.45, 3.14, 7.77], [3.12, 5.01, 6.82], [5.78, 1.43, 0.37], [0.78, 2.98, 6.39], [5.65, 3.72, 3.14], [3.65, 5.88, 3.86], [3.02, 2.67, 5.71], [0.68, 4.96, 4.48], [6.82, 3.71, 0.94], [0.13, 0.47, 6.02], [6.86, 5.95, 0.89], [5.5, 7.08, 7.28], [0.24, 1.75, 8.18], [3.73, 4.11, 1.92], [3.96, 6.92, 1.92], [7.41, 5.08, 4.24], [6.97, 3.88, 6.47], [7.11, 3.77, 3.43], [6.2, 0.17, 2.57], [4.74, 3.33, 7.47], [5.48, 1.28, 3.31], [1.36, 5.08, 3.2], [5.83, 7.06, 3.32], [4.73, 6.13, 2.79], [5.7, 0.08, 1.09], [8.01, 6.41, 6.04], [2.81, 2.28, 3.27], [6.23, 2.39, 1.34], [0.8, 2.87, 1.82], [2.58, 2.94, 8.17], [1.44, 3.57, 0.58], [0.37, 1.67, 3.89], [0.33, 7.47, 1.12], [5.23, 2.46, 2.46], [6.17, 0.15, 5.28], [8.05, 5.39, 8.19], [1.42, 7.1, 0.03], [2.23, 6.05, 0.68], [4.51, 1.92, 8.06], [0.72, 0.37, 1.94], [1.34, 2.62, 3.16], [3.95, 6.71, 5.06], [0.54, 1.59, 1.22], [4.11, 1.68, 5.45], [5.62, 0.29, 6.62], [7.83, 0.8, 7.34], [0.17, 6.62, 7.43], [7.54, 4.03, 7.84], [5.09, 7.65, 4.53], [7.99, 0.46, 3.08], [2.08, 0.07, 4.65], [3.88, 4.56, 4.59], [1.32, 7.1, 4.18], [2.97, 0.57, 0.93], [1.77, 2.08, 6.04], [4.26, 0.93, 6.73], [7.67, 7.72, 8.12], [1.09, 6.15, 5.29], [7.86, 3.84, 2.09], [7.22, 6.41, 3.4], [3.32, 3.52, 6.97], [6.88, 5.29, 5.82], [2.24, 6.21, 3.3], [6.42, 1.38, 7.28], [2.86, 3.46, 4.46], [5.31, 2.52, 5.27], [3.55, 5.72, 8.04], [7.49, 2.53, 4.39], [4.12, 7.1, 7.8], [1.15, 1.07, 5.21], [5.05, 4.76, 2.23], [2.21, 0.08, 7.92], [5.12, 3.8, 4.47], [2.56, 6.83, 2.03], [2.26, 0.14, 2.16], [4.3, 0.69, 4.07], [6.26, 1.63, 4.56], [5.51, 5.66, 6.61], [3.37, 2.0, 0.76]], "H": [[2.12, 5.23, 6.49], [7.04, 1.91, 1.85], [2.92, 4.54, 2.45], [3.48, 4.29, 0.91], [1.68, 0.9, 7.51], [5.79, 4.45, 4.93]]}}, "density": {"method": "It's an input.", "g_per_cm3": 3.47}, "pressure": {"method": "The static pressure at that density, in r²SCAN+rVV10 by our DFT code.", "known_error": "It was within 1.5 GPa of VASP's in 19 films. It depends on the quench, and isn't a prediction of a deposited film's stress.", "caution": "Some of these results are doubtful; see the notes after them.", "gpa": 36.8, "notes_on_the_results": {"caution": ["At this density the quenched network is strongly compressed, so the values below aren't those of a film that is free of stress."]}}, "thermal_conductivity": {"method": "Calculated by the harmonic theory of Allen and Feldman, in r²SCAN+rVV10 without spin, by our plane-wave PAW DFT code. That relaxed the cell's atoms again at its volume, to 0.003 eV/Å, and found its force constants by perturbation theory, at 500 eV and the k-point (¼, ¼, ¼). They were interpolated to 4×4×4 wavevectors. The long-ranged forces of the Born charges are left out in this cell, where the filled and empty levels at that k-point, which may be a defect's, lie within 0.5 eV, and the levels there are smeared by 0.05 eV. A mode's diffusivity sums its couplings to the others by the heat flux, and we gave that sum's delta function a Gaussian's standard deviation of 3.4 meV, which is four spacings of the lower half of the modes. The modes have Bose–Einstein statistics, and the structure is frozen at every temperature. Anharmonicity, the long free paths of sound waves, any electrons' heat and a film's interfaces are left out.", "known_error": "It failed its check, and can read far too low. For 17 films of silicon nitride, silicon and carbon at room temperature, it gave a median 0.7 of the measured value, and 0.4 to 1.0 for eight in ten. It told them apart no better than one constant does. Hydrogenated silicon came out at a third of the measured value, and a bulk diamond-like carbon at under a tenth. Three carbon films read 0.8 to 1.5 at room temperature, and 0.4 to 0.9 at 100 K.", "cautions": ["Some of these results are doubtful; see the notes after them."], "at_300_k_w_per_m_k": 2.58, "along_x_y_and_z_at_300_k_w_per_m_k": [2.35, 2.81, 2.59], "by_temperature_w_per_m_k": {"100 K": 0.474, "150 K": 0.998, "200 K": 1.56, "250 K": 2.1, "300 K": 2.58, "400 K": 3.33, "500 K": 3.85, "600 K": 4.2}, "notes_on_the_results": {"cautions": ["In this cell, halving or doubling the Gaussian changes the value at 300 K by 24%.", "In this cell, halving or doubling the Gaussian changes the value at 100 K by 63%."]}}, "run_times": ["r²SCAN+rVV10 relaxation, perturbation theory and Allen–Feldman sums in our DFT code (102 atoms): 256 s on 16 vCPUs (AMD EPYC)."]}